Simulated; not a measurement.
{"formula": "RhGeTe", "space_group": "P2_1/c", "property": "effective masses", "method": {"name": "r²SCAN without spin–orbit coupling or phonons, as the bare bands' conductivity masses, averaged over each edge's carriers at 300 K", "program": "The DFT code and BoltzTraP2 26.3.1", "known_error": "We have no test on the edges of a gap that may lie between d levels, whose masses depend strongly on the functional."}, "notes": ["A carrier's mass is the harmonic mean over directions.", "The distance to the next band is the least at one k-point, among the states within 0.1 eV of the edge.", "Spin–orbit coupling on its heavy atoms can change the masses markedly.", "Coordinates of k are in the reciprocal axes of the conventional cell."], "caution": "Some of these results are doubtful; see the notes after them.", "structure": {"cell": {"a": 6.464, "b": 6.384, "c": 6.496, "beta": 115.8}, "sites": [["Rh", "4e", 0.2196, 0.0082, 0.2111], ["Ge", "4e", 0.1458, 0.149, 0.8343], ["Te", "4e", 0.3397, 0.6226, 0.1407]], "relaxed_in": "r²SCAN", "starting_structure": "a calculated one from the Alexandria database"}, "values": {"electron_mass_mₑ": 0.37, "electron_masses_by_direction_mₑ": {"at 6° from [10−1]": 0.29, "along b": 0.34, "at 6° from [101]": 0.59}, "electron_density_of_states_mass_mₑ": 0.72, "effective_density_of_conduction_states_at_300_K_per_cm3": 1.5e+19, "conduction_bottom_at": "zone-boundary point k = (0.5, 0.5, −0.5)", "distance_to_the_next_conduction_band_eV": 0.0, "hole_mass_mₑ": 0.36, "hole_masses_by_direction_mₑ": {"at 2° from c": 0.18, "along b": 0.48, "at 2° from the normal to the bc plane": 1.1}, "hole_density_of_states_mass_mₑ": 0.77, "effective_density_of_valence_states_at_300_K_per_cm3": 1.7e+19, "valence_top_at": "near k = (0.12, 0, 0.35)", "distance_to_the_next_valence_band_eV": 0.15}, "ground_state": {"method": "r²SCAN", "program": "dft", "energy_above_hull_meV_per_atom": 0, "magnetic_order": "none"}, "notes_on_the_results": {"notes": ["Two bands meet at the conduction bottom, to within 5 meV.", "The gap of these bands, 0.39 eV, is well under HSE06's with spin–orbit coupling, 0.66, but HSE06 can overstate the gaps of such compounds, so either may be the nearer.", "The remaining notes are on the crystal's structure and ground state.", "In r²SCAN, a gap as narrow as this crystal's is often half the real one, or less."]}, "run_times": {"this_property": ["r²SCAN single point with band energies, 6 runs (12 atoms, 90 k-points): from 9 s (bands at 75 k-points) to 29 s (bands at 320 k-points) on 16 vCPUs (AMD EPYC), summing to 2.0 min.", "r²SCAN single point with band energies (12 atoms, 90 k-points, bands at 1 k-point): 11 s on 4 vCPUs (AMD EPYC).", "BoltzTraP2, band interpolation and Boltzmann transport (12 atoms, 4 bands, 634 irreducible k-points): 23 s on 4 vCPUs (AMD EPYC).", "Together these used 34 vCPU-minutes."]}}